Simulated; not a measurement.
{"material": "amorphous Si₇₀N₃₀ at 2.268 g/cm³", "nominal_atomic_percent": {"N": 30.0, "Si": 70.0}, "how_its_cells_were_made": "Learned potentials (NEPs) cooled 6 melts of about 100 atoms (starting temperature 3100 to 3300 K) at 5.5 to 23 K/ps, at the stated density. Of several coolings of each, the amorphous one of lowest energy was annealed by the learned potential PET-MAD. The amorphous ones were 6 from NEP89. VASP, in r²SCAN+rVV10 without spin, then relaxed each glass's atoms at 0 K. Springs hindered gas molecules from forming while it was hot. The density is an input. So fast a quench leaves far more dangling bonds than a real film has, and the composition may really crystallise or unmix.", "cell": "Number 1 of 6. One cell's values scatter about the glass's.", "atoms_in_the_cell": {"N": 30, "Si": 70}, "structure": {"method": "A learned potential's quench, last relaxed in r²SCAN+rVV10 by our DFT code.", "cubic_cell_side_angstrom": 12.044, "positions_angstrom": {"N": [[9.01, 11.9, 3.1], [10.8, 4.11, 1.13], [10.69, 6.23, 8.71], [3.84, 2.1, 1.34], [8.27, 5.1, 1.5], [11.26, 3.66, 7.49], [5.62, 1.47, 11.18], [0.62, 1.64, 9.03], [11.19, 11.6, 10.35], [11.05, 11.27, 1.07], [1.22, 10.06, 11.77], [6.71, 0.56, 1.37], [6.23, 3.25, 1.37], [9.96, 1.82, 9.24], [8.38, 0.58, 11.12], [1.52, 0.55, 0.79], [2.89, 2.02, 10.74], [9.52, 5.56, 6.16], [7.13, 1.91, 8.88], [3.62, 11.38, 11.18], [7.15, 6.0, 9.93], [1.25, 3.28, 0.71], [10.4, 4.04, 3.83], [7.87, 3.35, 11.24], [8.78, 2.42, 1.98], [9.64, 5.53, 11.17], [8.84, 4.2, 8.68], [11.68, 3.9, 10.31], [11.53, 1.67, 2.69], [11.1, 1.69, 11.93]], "Si": [[7.65, 11.51, 0.26], [10.36, 3.01, 2.43], [1.09, 6.53, 1.51], [0.45, 3.35, 6.19], [3.63, 3.28, 2.71], [3.71, 0.13, 5.73], [6.27, 11.87, 6.13], [12.04, 4.59, 4.23], [11.95, 6.91, 4.69], [11.72, 3.3, 11.96], [6.39, 7.46, 6.74], [11.56, 10.42, 11.65], [1.43, 4.26, 2.2], [12.02, 8.17, 2.74], [10.4, 9.24, 7.22], [9.83, 5.61, 0.9], [4.4, 2.21, 4.74], [6.66, 1.54, 4.59], [3.57, 0.62, 8.1], [7.61, 7.92, 2.91], [5.06, 6.56, 0.71], [6.0, 7.16, 10.62], [8.65, 2.5, 8.26], [0.73, 9.93, 6.85], [8.34, 4.76, 10.3], [11.85, 0.76, 1.19], [7.87, 3.51, 0.96], [8.53, 2.3, 5.8], [7.63, 7.12, 8.66], [0.47, 12.01, 9.37], [4.69, 3.54, 6.66], [11.87, 1.14, 4.44], [5.51, 1.78, 0.87], [7.95, 8.49, 5.17], [4.04, 9.78, 10.3], [5.86, 1.62, 7.71], [3.23, 6.56, 7.16], [5.71, 8.66, 1.62], [0.33, 7.09, 11.39], [11.39, 2.79, 9.0], [7.52, 5.54, 3.07], [10.42, 8.43, 11.38], [4.16, 0.83, 10.47], [3.53, 9.7, 2.1], [2.26, 2.29, 9.11], [9.48, 10.8, 1.77], [5.48, 4.64, 2.17], [9.89, 7.83, 9.06], [10.07, 4.96, 7.68], [10.06, 0.89, 10.72], [1.87, 9.41, 3.76], [7.84, 1.07, 2.62], [1.73, 7.99, 5.79], [3.04, 7.66, 1.02], [1.44, 11.39, 5.01], [4.72, 8.0, 8.6], [2.49, 4.06, 7.48], [9.92, 7.29, 5.76], [8.57, 10.57, 6.13], [2.41, 11.13, 0.41], [9.76, 8.3, 1.72], [9.62, 0.23, 4.75], [7.22, 1.82, 10.6], [9.02, 4.47, 4.84], [2.09, 8.64, 11.15], [11.13, 5.56, 10.26], [2.39, 2.03, 0.36], [2.21, 10.64, 8.65], [5.04, 5.74, 5.82], [6.22, 9.52, 11.51]]}}, "density": {"method": "It's an input.", "g_per_cm3": 2.27}, "pressure": {"method": "The static pressure at that density, in r²SCAN+rVV10 by our DFT code.", "known_error": "It was within 1.5 GPa of VASP's in 19 films. It depends on the quench, and isn't a prediction of a deposited film's stress.", "gpa": -5.0}, "thermal_conductivity": {"method": "Calculated by the harmonic theory of Allen and Feldman, in r²SCAN+rVV10 without spin, by our plane-wave PAW DFT code. That relaxed the cell's atoms again at its volume, to 0.003 eV/Å, and found its force constants by perturbation theory, at 500 eV and the k-point (¼, ¼, ¼). They were interpolated to 4×4×4 wavevectors. The long-ranged forces of the Born charges are left out in this cell, where the filled and empty levels at that k-point, which may be a defect's, lie within 0.5 eV, and the levels there are smeared by 0.05 eV. A mode's diffusivity sums its couplings to the others by the heat flux, and we gave that sum's delta function a Gaussian's standard deviation of 1.3 meV, which is four spacings of the lower half of the modes. The modes have Bose–Einstein statistics, and the structure is frozen at every temperature. Anharmonicity, the long free paths of sound waves, any electrons' heat and a film's interfaces are left out.", "known_error": "It failed its check, and can read far too low. For 17 films of silicon nitride, silicon and carbon at room temperature, it gave a median 0.7 of the measured value, and 0.4 to 1.0 for eight in ten. It told them apart no better than one constant does. Hydrogenated silicon came out at a third of the measured value, and a bulk diamond-like carbon at under a tenth. Three carbon films read 0.8 to 1.5 at room temperature, and 0.4 to 0.9 at 100 K.", "at_300_k_w_per_m_k": 0.697, "along_x_y_and_z_at_300_k_w_per_m_k": [0.826, 0.583, 0.682], "by_temperature_w_per_m_k": {"100 K": 0.363, "150 K": 0.511, "200 K": 0.602, "250 K": 0.66, "300 K": 0.697, "400 K": 0.741, "500 K": 0.764, "600 K": 0.777}}, "notes_on_the_results": {"remarks": ["The cells that count have small voids, as 2% of their volume lies over 2.5 Å from any atom."]}, "run_times": ["r²SCAN+rVV10 relaxation, perturbation theory and Allen–Feldman sums in our DFT code (100 atoms): 612 s on 16 vCPUs (AMD EPYC)."]}